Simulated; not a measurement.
{"film": "amorphous ZrO₂", "guest": "Y", "method": "Plane-wave PAW DFT in our DFT code, at Γ, in fixed periodic cells with one added atom of the guest. Many starts were proposed by a learned potential, and r²SCAN found every structure here, with a cutoff of 330 eV, coarse grids and a held total spin. Energies are single points at those structures, with a free spin and the program's search for lower electronic states, in r²SCAN, r²SCAN+rVV10 and PBEsol at 570 eV, and in HSE06 and DD-PBE0 at 510 eV. (The cutoffs are smooth, and the program's warnings quote their upper ends, 10% higher.) Another method may prefer another site, spin or path than r²SCAN's. DD-PBE0 is PBE0 with 1/ε∞ of exact exchange, here 0.22. A full shell with a wide gap was tested for a magnetic state only in r²SCAN. There is no spin–orbit coupling, and no thermal or zero-point term. A cell's highest filled and lowest empty Kohn–Sham levels are given where they lie at the guest, shifted for its images, which can put them outside the gap.", "cells": "The film is modelled by 6 periodic cells, with no surface, which were chosen from 12 for a low energy and a wide gap. First the learned potential PET-MAD-S 1.6 quenched them from the melt at a median rate of about 70 K/ps, with springs to keep hot anions from pairing. r²SCAN, in an earlier build of our DFT code, then aged each by keeping whichever of over 100 local disturbances lowered it, and r²SCAN+rVV10 relaxed it to zero stress. This record uses 3 of them.", "check_against_measurements": "We found no measured energy of solution or charge level to check these against. Ten ions' bonds in silica, two silicate glasses and As₂Se₃ were a mean of 3.7% from those in X-ray absorption, and mostly too long, which missed our mark of 3%. The measured ions have compensating charges nearby, which these lack, and six are in a glass of another composition.", "known_errors": "Cells scatter by a median 0.14 eV, and in 10 trials another seed's first search moved the stablest energy by a mean of 0.15 eV (each about 6% of a typical one), and at worst by 0.65 eV. In cells four times as large, 9 energies at charge +1 moved by a mean of 0.02 eV (about 1%), 16 at +2 by 0.10 eV (2%), and 10 at higher charges by 0.25 eV (5%), and at worst by 0.53 eV. About a tenth of charged sites have a potential that is centred away from the guest, and can be further off. VASP's r²SCAN, at the same structures, differed from 21 energies of solution by a mean of 0.04 eV (1.5%). A search twice as hard found a site over 0.1 eV lower for 16 of 81 charges, and ended that much higher for 3. Real films have rarer and deeper sites, and other defects, than a few small cells do, and their density may differ.", "film_alone": {"atoms_in_a_cell": {"O": 72, "Zr": 36}, "density_g_per_cm3": 5.51, "r²SCAN_permittivity_at_Γ_as_a_median_of_three_cells": {"static": 21.48, "optical": 4.61}, "gap_at_Γ_eV": {"r²SCAN": 4.1, "r²SCAN+rVV10": 4.09, "PBEsol": 3.59, "HSE06": 5.17, "DD-PBE0": 5.66}}, "definitions": "An energy of solution is that of moving one atom from its own crystal (hcp Y, relaxed in each semilocal method on a dense mesh), or from the vacuum, to the lowest site found in a cell. Any electrons go to or from the middle of that method's gap. A real contact sets another Fermi level, and each eV higher adds the charge × 1 eV, so a negative energy needn't mean that the metal dissolves. A charge is the whole cell's, and needn't be the guest's oxidation state. Its images are corrected by Kumagai and Oba's scheme. Charges from 0 to +3 were tried. A learned potential relaxed over 100 starts in a cell, in its voids and its bonds, and at each charge r²SCAN relaxed the lowest few and some others. In cell 1 r²SCAN also started from low sites found there for Au, Ir and W. In cell 2 r²SCAN also started from low sites found there for Mo, Ru and Au. In cell 3 r²SCAN also started from low sites found there for La, Ir and Au. The guest replaces no atom, so a slow reaction with the film could end lower. A charge has values only if r²SCAN leaves no loose electron, hole or spin in the film in at least half of the cells, though the film's own bonds may take up or give a pair of electrons. A level under 0 or over the gap lies in a band. Two of the film's atoms count as bonded up to 0.33 Å over their covalent radii's sum, unless both are Si, Ge, B or P and they share two or more N, O or C neighbours. A bond is listed as broken or made only if their distance also changes by over 0.5 Å, and a metal's contacts with metals, Si or Ge aren't listed.", "stablest_charge_at_mid-gap": {"r²SCAN": "+3", "r²SCAN+rVV10": "+3", "PBEsol": "+3", "HSE06": "+3", "DD-PBE0": "+3"}, "its_mean_energy_of_solution_eV": {"from_its_crystal": {"r²SCAN": -6.36, "r²SCAN+rVV10": -6.64, "PBEsol": -6.07}, "from_the_free_atom": {"r²SCAN": -10.47, "r²SCAN+rVV10": -10.97, "PBEsol": -10.68, "HSE06": -10.7, "DD-PBE0": -10.62}}, "references'_moments_μB": {"the_free_atom": 1.0, "an_atom_of_its_crystal": {"r²SCAN": 0.7, "r²SCAN+rVV10": 0.6, "PBEsol": 0.0}}, "methods_agree_on": {"the_sign_from_its_crystal": true, "the_sign_from_the_free_atom": true}, "by_charge": {"+3": {"mean_from_its_crystal_eV": {"r²SCAN": -6.36, "r²SCAN+rVV10": -6.64, "PBEsol": -6.07}, "mean_from_the_free_atom_eV": {"r²SCAN": -10.47, "r²SCAN+rVV10": -10.97, "PBEsol": -10.68, "HSE06": -10.7, "DD-PBE0": -10.62}, "r²SCAN_lowest_sites": {"cell 1": {"from_its_crystal_eV": -5.95, "charge_correction_in_that_eV": 0.71, "film's_bonds_changed": {"broken": {"Zr–O": 5}, "made": {"Zr–O": 5}}, "neighbours_Å": "O 2.21, O 2.21, O 2.27, O 2.31, O 2.33, O 2.40, O 2.66", "guest's_Bader_charge_e": 2.25, "cell's_moment_μB": 0, "atoms_within_3.6_Å_of_the_guest_xyz": "O -1.12 1.71 -0.85; O 1.14 -1.54 1.11; O 1.34 1.12 1.46; O -0.47 -0.35 -2.23; O -1.66 -1.63 0.02; O -1.68 0.54 1.62; O 1.81 1.44 -1.31; O 2.60 -1.19 -1.43; O 0.34 -2.85 -1.63; Zr 1.59 -0.36 2.94; Zr -0.31 -3.33 0.32; Zr 1.37 0.45 -3.05; Zr 0.47 3.10 -1.27; Zr -2.48 0.49 -2.32; Zr -2.36 2.43 0.67; Zr -2.72 -1.33 1.88"}, "cell 2": {"from_its_crystal_eV": -7.22, "charge_correction_in_that_eV": 0.71, "film's_bonds_changed": {"broken": {"Zr–O": 5}, "made": {"Zr–O": 6}}, "neighbours_Å": "O 2.25, O 2.27, O 2.31, O 2.32, O 2.33, O 2.33, O 2.98", "guest's_Bader_charge_e": 2.28, "cell's_moment_μB": 0, "atoms_within_3.6_Å_of_the_guest_xyz": "O 0.80 2.00 -0.63; O 1.19 -1.35 -1.38; O -1.68 -1.37 -0.80; O -1.43 1.69 0.70; O 2.19 0.32 0.72; O 0.12 -0.28 2.31; O -1.35 0.77 -2.54; O -0.06 -3.30 0.18; Zr 1.67 0.90 2.77; Zr -0.82 3.22 -0.57; O 1.55 0.87 -2.98; O -2.75 -0.52 2.05; Zr 2.83 2.02 -0.39; Zr 1.82 -2.99 -0.36"}, "cell 3": {"from_its_crystal_eV": -5.91, "charge_correction_in_that_eV": 0.8, "film's_bonds_changed": {"broken": {"Zr–O": 35}, "made": {"Zr–O": 38}}, "neighbours_Å": "O 2.18, O 2.26, O 2.27, O 2.38, O 2.58, O 2.72, O 3.12", "guest's_Bader_charge_e": 2.29, "cell's_moment_μB": 0, "atoms_within_3.6_Å_of_the_guest_xyz": "O 0.00 -2.18 0.08; O -0.24 1.05 1.98; O -2.26 -0.18 0.14; O 1.46 1.46 -1.18; O 2.22 0.33 1.28; O 2.29 -1.26 -0.75; O 0.40 -1.07 -2.90; O -1.99 -1.83 -1.83; Zr 2.10 -0.12 -2.50; Zr 1.38 0.02 3.18; O -1.89 2.91 0.33; Zr 2.53 2.40 0.80; Zr -3.06 -0.14 -1.88"}}}}, "charges_with_no_value": {"0": "In r²SCAN an electron lies in the film, away from the guest, in most or all of the cells.", "+1": "In r²SCAN an electron lies in the film, away from the guest, in most or all of the cells.", "+2": "In r²SCAN an electron lies in the film, away from the guest, in most or all of the cells."}, "run_times": ["the guest's starting places, by geometry alone, 3 runs: 17 s each on 4 vCPUs (Intel Xeon).", "relaxations with a learned potential, and not DFT, 24 runs (109 atoms): 4 to 25 s each on one shared H100.", "relaxations at each charge, in r²SCAN at the searches' cutoff, in our DFT code, 3 runs (109 atoms): 49 to 77 s each on one H100.", "relaxations at each charge, in r²SCAN at the searches' cutoff, in our DFT code, 6 runs (109 atoms): 1 to 341 s each on 4 vCPUs (AMD EPYC 9755).", "single points in r²SCAN, then r²SCAN+rVV10, then PBEsol, with the search for lower states, in our DFT code, 6 runs (108 to 109 atoms): 92 to 176 s each on 8 vCPUs (AMD EPYC, AMD EPYC 9755).", "single points in HSE06, then DD-PBE0, with the search for lower states, in our DFT code, 3 runs (108 atoms): 14 to 18 s each on one H200.", "relaxations of the film with the guest taken out, in r²SCAN at the searches' cutoff, in our DFT code, 4 runs (108 atoms): 60 to 236 s each on 4 vCPUs (AMD EPYC 9755).", "single points in r²SCAN, with the search for lower states, in our DFT code, 4 runs (108 atoms): 66 to 222 s each on 8 vCPUs (AMD EPYC 9755).", "single points in HSE06, then DD-PBE0, with the search for lower states, in our DFT code, 3 runs (109 atoms): 17 to 24 s each on one H100.", "the free atom in r²SCAN, in our DFT code (1 atoms): 145 s on 8 vCPUs (AMD EPYC).", "the free atom in r²SCAN+rVV10, in our DFT code (1 atoms): 207 s on 8 vCPUs (AMD EPYC).", "the free atom in PBEsol, in our DFT code (1 atoms): 84 s on 8 vCPUs (AMD EPYC).", "the free atom in HSE06, in our DFT code (1 atoms): 171 s on 8 vCPUs (AMD EPYC).", "the free atom in DD-PBE0, in our DFT code (1 atoms): 105 s on 8 vCPUs (AMD EPYC).", "the guest's own crystal, relaxed in r²SCAN, in our DFT code (2 atoms): 64 s on 8 vCPUs (AMD EPYC).", "the guest's own crystal, relaxed in r²SCAN+rVV10, in our DFT code (2 atoms): 63 s on 8 vCPUs (AMD EPYC).", "the guest's own crystal, relaxed in PBEsol, in our DFT code (2 atoms): 26 s on 8 vCPUs (AMD EPYC)."]}